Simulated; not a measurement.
{"formula": "V2F7", "space_group": "C2/c", "property": "surface energy and band edges", "of": {"face": "(1 1 0)", "terminations": ["half a plane of F, with V at 1.21 Å beneath it as cut", "2 F, with half a plane of F at 0.15 Å and F at 1.26 Å beneath it as cut"]}, "method": {"name": "r²SCAN+U (U = 1 eV on V) on a slab", "program": "dft"}, "notes": ["The cut isn't flat, but goes round some atoms.", "The cut breaks 4.3 V–F (1.92 to 1.93 Å) bonds per nm², for the two new faces together.", "The slab's two sides differ, so its energy and stress are their means, and any pair of numbers is in the order of the terminations.", "With a U, the d or f electrons at a face may have several states, and no other was sought.", "The slab is bare and stoichiometric. A learned potential (PET-OMat) chose its cut.", "The remaining notes are on the crystal's structure and ground state.", "In our tests on five chlorides and bromides, the gap in r²SCAN with a U was up to 1.5 eV too narrow. We have tested no fluoride, whose gap may be several eV too narrow.", "r²SCAN+U can choose the wrong magnetic order, or give one to a crystal that really has none.", "With a U, an order of the d orbitals can distort a crystal far more than it really does."], "caution": "Some of these results are doubtful; see the notes after them.", "values": {"mean_surface_energy_J_per_m2": null, "ionisation_energy_eV": null, "electron_affinity_eV": null}, "structure": {"cell": {"a": 12.975, "b": 6.544, "c": 7.307, "beta": 123.98}, "sites": [["V", "4a", 0, 0, 0], ["V", "4c", 0.25, 0.25, 0], ["F", "4e", 0, 0.0992, 0.25], ["F", "8f", 0.1229, 0.2018, 0.0545], ["F", "8f", 0.1312, 0.1923, 0.6933], ["F", "8f", 0.2098, 0.4932, 0.4532]], "relaxed_in": "r²SCAN+U (U = 1 eV on V)", "starting_structure": "a calculated one from the Materials Project", "slab": {"atoms": 54, "thickness_A": 16.8, "surface_cell": {"a": 7.31, "b": 7.29, "gamma": 59.7}}}, "ground_state": {"method": "r²SCAN+U", "program": "dft", "energy_above_hull_meV_per_atom": 7, "magnetic_order": "antiferromagnetic"}, "notes_on_the_results": {"notes": ["Those differ slightly, which adds to the error of any difference between the runs, and can by itself fail a check.", "As cut, the slab has an electric field inside, from a polar cut or from charge that passes between its sides, and it wasn't relaxed. Another termination of this face needn't have one. Such a field tilts a slab's levels, and makes its energy depend on its thickness. So its figures are unreliable, and none is given as a value.", "The remaining notes are on the crystal's structure and ground state.", "The crystal's relaxation began in space group Imma with 18 atoms in the primitive cell, and didn't keep that symmetry."], "on_the_method": {"known_error": "None applies, since it gives no value."}}, "run_times": {"this_property": ["The learned potential PET-OMat, first guess at the structure, which DFT may not use (18 atoms): 7 s on 4 vCPUs (AMD EPYC).", "The learned potential PET-OMat, screening and relaxations of candidate slabs, 4 runs: from 2.8 min (at most 96 atoms, 1 face) to 9.5 min (at most 96 atoms, 12 faces) on 16 vCPUs, summing to 19 min.", "r²SCAN+U single point, 29 runs (spin-polarised): from 6 s (18 atoms, 45 k-points) to 39 min (54 atoms, 64 k-points, cell with vacuum) on 16 vCPUs, summing to 2.7 h.", "r²SCAN+U relaxation in a fixed cell, 18 runs (spin-polarised): from 17 s (18 atoms, 48 k-points, 5 steps) to 16 min (72 atoms, 6 k-points, cell with vacuum, 14 steps) on 16 vCPUs, summing to 77 min.", "r²SCAN+U single point with band energies (54 atoms, 16 k-points, bands at 20 k-points, spin-polarised, cell with vacuum): 4.0 min on 16 vCPUs (Intel Xeon).", "r²SCAN+U single point with band energies (18 atoms, 30 k-points, bands at 1 k-point, spin-polarised): 26 s on 4 vCPUs (Intel Xeon).", "r²SCAN+U relaxation in a fixed cell (36 atoms, 9 k-points, spin-polarised, cell with vacuum, 15 steps): 35 min on 16 vCPUs (Intel Xeon).", "HSE06 single point with band energies (18 atoms, 30 k-points, bands at 3 k-points, spin-polarised): 55 s on 16 vCPUs (AMD EPYC).", "HSE06 single point (36 atoms, 12 k-points, spin-polarised, cell with vacuum): 3.5 h on 16 vCPUs (Intel Xeon).", "Together these used 135 vCPU-hours.", "These runs were for 7 cuts of its faces together."]}}